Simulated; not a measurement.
{"formula": "Y5Pd2Sn", "space_group": "I4/mcm", "property": "optical response and colour of a metal", "method": {"name": "r²SCAN", "program": "dft", "known_error": "In our tests on 21 metals, its reflectance near 633 nm missed the measured one by 4 percentage points in the median, but by 19 to 28 in copper, TiN and AuAl₂, and in an earlier test by 38 in VN."}, "notes": ["The spectrum is that of independent particles, without local fields or spin–orbit coupling. The free electrons' damping isn't calculated, but taken as 0.1 eV. The transitions between bands are smeared by 0.1 eV, and their lifetimes, which would smooth peaks and dips, are left out.", "A reflectance is a flat surface's at normal incidence, and the colour is that of its mirror reflection in daylight. They and ε are means over polarisations. The film is free-standing and has that mean ε, and the sunlight is AM1.5G. The sphere is far smaller than the wavelength, and a value for a range is a mean over photon energy. The dip is the lowest clear local minimum from 390 to 750 nm, and its place is only rough.", "The lowest plasmon is taken as the first energy at which ε₁ rises through zero with an ε₂ under 2, or under 5 if that zero is sharp. The strongest peak of energy loss can lie far higher. Over 8 eV ε₁ often grazes zero, so the plasmon can be many eV wide, and another zero could have counted. Its energy hasn't been tested against measurement."], "structure": {"cell": {"a": 7.829, "c": 13.519}, "sites": [["Y", "4c", 0, 0, 0], ["Y", "16l", 0.1574, 0.6574, 0.1419], ["Pd", "8h", 0.3656, 0.8656, 0], ["Sn", "4a", 0, 0, 0.25]], "relaxed_in": "r²SCAN", "starting_structure": "a calculated one from the Alexandria database"}, "values": {"unscreened_plasma_energy_of_free_electrons_eV": 1.95, "least_unscreened_plasma_energy_over_polarisations_eV": 1.89, "polarisation_of_plasmon_and_onset": "none, as they are those of the mean ε", "lowest_plasmon_eV": 12.81, "interband_onset_eV": null, "reflectance_percent": {"450 nm": 41, "550 nm": 51, "633 nm": 54, "650 nm": 54}, "permittivity_at_633_nm": {"ε1": -3.3, "ε2": 16}, "dip_in_reflectance": {"wavelength_nm": 400, "reflectance_percent": 35}, "interband_ε2": {"0.5 eV": 65, "0.75 eV": 47, "1 eV": 35, "1.25 eV": 25, "1.5 eV": 19, "2 eV": 15, "3 eV": 7.7, "5 eV": 7.5}, "plasmonic_quality_−ε1/ε2_at_633_nm": 0.21, "colour_CIELAB": {"L*": 76, "a*": 2, "b*": 11, "C*": 11}, "sunlight_absorbed_by_an_opaque_piece_percent": 45, "daylight_through_a_10_nm_film_percent": 36, "width_of_hyperbolic_range_eV": 0.0, "absorption_of_a_small_sphere_in_water_um2_per_um3": {"400 to 700 nm": 23, "700 to 1350 nm": 6.6}, "mean_interband_ε2_from_800_to_2500_nm": 36}, "ground_state": {"method": "r²SCAN", "program": "dft", "energy_above_hull_meV_per_atom": 17, "magnetic_order": "none"}, "notes_on_the_results": {"notes": ["The free electrons' plasma energy is 1.95 eV (1.9 across c and 2.1 along c). The mean ε₁ first rises through zero at 2.59 eV, but with an ε₂ of 9.3 that is too damped to count as a plasmon. The lowest zero that is sharp, or has little loss, is the plasmon at 12.81 eV.", "The mean ε₂ of the transitions between bands is already over 1 at 0.3 eV, the lowest energy that is looked at, so no onset is given. A clear window, in which it stays under 1 just above the plasmon, is looked for only where the plasmon lies under 5 eV.", "At 633 nm, depending on the polarisation, it reflects 52% across c and 59% along c, a contrast of 7 points.", "The absorption of a small sphere of it in water has no strong, clear peak between 0.5 and 5 eV, but rises to 65 μm² per μm³ by 5 eV. The sphere's plasmon needs ε₁ near −3.5 and a small ε₂.", "From 1.31 eV to 1.75 eV, ε₁ is negative for one polarisation and positive for another, and that is the widest of several such stretches. But to count as hyperbolic it has to be larger in size than ε₂ in both, and no such range is 0.05 eV wide. Within that stretch it comes nearest at 1.52 eV, where ε is −6.6 + 17i across c and 1.8 + 20i along c."]}, "run_times": {"this_property": ["r²SCAN single point with independent-particle optics (16 atoms, 144 k-points, 36-point k-mesh for the optics, 290 bands, k·p interpolation between the k-points): 1.8 min on 4 vCPUs (AMD EPYC)."]}}